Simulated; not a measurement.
{"formula": "Cu5Sn2S7", "space_group": "Cc", "property": "electric field gradients and quadrupole couplings", "method": {"name": "r²SCAN", "program": "dft", "known_error": "In our tests on 74 crystals, 83 quadrupole couplings of various elements lay typically 10% from the measured ones, and within 25% four times in five, though small ones can be far off."}, "notes": ["The gradients are for atoms at rest. Vzz is the tensor's principal value of largest size. A coupling is the size of eQVzz/h, for the isotope's tabulated quadrupole moment Q (Stone, IAEA, INDC(NDS)-0833, 2021). A site's number counts its element's sites in the structure's order.", "Spin–orbit coupling is left out, which can move the gradients at and beside Sn. In our tests it moved some heavy elements' by next to nothing, and Bi's in Bi₂Se₃ by over half."], "caution": "Some of these results are doubtful; see the notes after them.", "structure": {"cell": {"a": 16.946, "b": 6.56, "c": 9.842, "beta": 92.33}, "sites": [["Cu", "4a", 0, 0.1616, 0], ["Cu", "4a", 0.0732, 0.3243, 0.3551], ["Cu", "4a", 0.2153, 0.3343, 0.0663], ["Cu", "4a", 0.2872, 0.1664, 0.4236], ["Cu", "4a", 0.3571, 0.3329, 0.7808], ["Sn", "4a", 0.1483, 0.1573, 0.7034], ["Sn", "4a", 0.4241, 0.1663, 0.1317], ["S", "4a", 0.0354, 0.3404, 0.8082], ["S", "4a", 0.1046, 0.1868, 0.151], ["S", "4a", 0.1805, 0.343, 0.5], ["S", "4a", 0.2548, 0.166, 0.8771], ["S", "4a", 0.3147, 0.3433, 0.2304], ["S", "4a", 0.39, 0.1853, 0.5801], ["S", "4a", 0.4651, 0.3415, 0.9295]], "relaxed_in": "r²SCAN", "starting_structure": "a guess, made by putting other elements into another crystal's structure, and relaxing or resizing it with learned potentials"}, "values": {"sites": {"Cu1": {"Vzz_1e21_V_per_m2": 1.65, "asymmetry": 0.83, "Vzz_axis": "towards a neighbouring S", "isotope": "63Cu", "quadrupole_coupling_size_MHz": 8.78, "highest_NQR_line_MHz": 4.87}, "Cu2": {"Vzz_1e21_V_per_m2": 1.65, "asymmetry": 0.79, "Vzz_axis": "at 89° to its shortest bond (to S)", "isotope": "63Cu", "quadrupole_coupling_size_MHz": 8.78, "highest_NQR_line_MHz": 4.83}, "Cu3": {"Vzz_1e21_V_per_m2": 1.26, "asymmetry": 0.66, "Vzz_axis": "at 24° to its shortest bond (to S)", "isotope": "63Cu", "quadrupole_coupling_size_MHz": 6.71, "highest_NQR_line_MHz": 3.59}, "Cu4": {"Vzz_1e21_V_per_m2": -1.14, "asymmetry": 0.98, "isotope": "63Cu", "quadrupole_coupling_size_MHz": 6.05, "highest_NQR_line_MHz": 3.47}, "Cu5": {"Vzz_1e21_V_per_m2": 1.07, "asymmetry": 0.67, "Vzz_axis": "at 25° to its shortest bond (to S)", "isotope": "63Cu", "quadrupole_coupling_size_MHz": 5.7, "highest_NQR_line_MHz": 3.06}, "Sn1": {"Vzz_1e21_V_per_m2": 9.37, "asymmetry": 0.12}, "Sn2": {"Vzz_1e21_V_per_m2": 8.77, "asymmetry": 0.05}, "S1": {"Vzz_1e21_V_per_m2": -9.73, "asymmetry": 0.69, "isotope": "33S", "quadrupole_coupling_size_MHz": 16.3, "highest_NQR_line_MHz": 8.78}, "S2": {"Vzz_1e21_V_per_m2": 11.4, "asymmetry": 0.07, "isotope": "33S", "quadrupole_coupling_size_MHz": 19.2, "highest_NQR_line_MHz": 9.59}, "S3": {"Vzz_1e21_V_per_m2": 11.6, "asymmetry": 0.06, "isotope": "33S", "quadrupole_coupling_size_MHz": 19.5, "highest_NQR_line_MHz": 9.76}, "S4": {"Vzz_1e21_V_per_m2": 12.1, "asymmetry": 0.04, "isotope": "33S", "quadrupole_coupling_size_MHz": 20.3, "highest_NQR_line_MHz": 10.2}, "S5": {"Vzz_1e21_V_per_m2": 11.4, "asymmetry": 0.06, "isotope": "33S", "quadrupole_coupling_size_MHz": 19.1, "highest_NQR_line_MHz": 9.56}, "S6": {"Vzz_1e21_V_per_m2": 11.4, "asymmetry": 0.03, "isotope": "33S", "quadrupole_coupling_size_MHz": 19.2, "highest_NQR_line_MHz": 9.58}, "S7": {"Vzz_1e21_V_per_m2": 11.3, "asymmetry": 0.06, "isotope": "33S", "quadrupole_coupling_size_MHz": 18.9, "highest_NQR_line_MHz": 9.46}}}, "ground_state": {"method": "r²SCAN", "program": "dft", "energy_above_hull_meV_per_atom": 11, "magnetic_order": "none"}, "notes_on_the_results": {"notes": ["At Cu1, a coarser mesh of k-points changes the gradient by 6%.", "At Cu2, a coarser mesh of k-points changes the gradient by 6%.", "At Cu3, a coarser mesh of k-points changes the gradient by 9%.", "At Cu4, a coarser mesh of k-points changes the gradient by 10%.", "At Cu5, a coarser mesh of k-points changes the gradient by 10%.", "By Löwdin's projections, Cu1's d orbitals hold 9.75 electrons, and dxy + dx²−y² − (dxz + dyz)/2 − dz² is −0.01, with z along the axis of Vzz; Cu2's d orbitals hold 9.75 electrons, and dxy + dx²−y² − (dxz + dyz)/2 − dz² is −0.01, with z along the axis of Vzz; Cu3's d orbitals hold 9.73 electrons, and dxy + dx²−y² − (dxz + dyz)/2 − dz² is +0.02, with z along the axis of Vzz. These counts move charge from anions to cations, so they compare only between sites with like neighbours, and to about 0.03 electron. A positive imbalance makes Vzz more positive, but uneven p orbitals, which aren't counted, often outweigh it.", "At Sn1, Sn2, S1, S2, S3, S4, S5, S6 and S7, a coarser mesh of k-points may change the gradient by up to a quarter, or by 0.04 × 10²¹ V/m² where it is small.", "Where the asymmetry is near 1, Vzz's sign and axis say little.", "The remaining notes are on the crystal's structure and ground state.", "Another structure of this formula, a measured one (COD 7246218) in space group C2, lies 8 meV per atom below the crystal."]}, "run_times": {"this_property": ["r²SCAN single point with electric field gradients, 2 runs (28 atoms): 76 s (120 k-points) and 2.5 min (192 k-points) on 16 vCPUs (Intel Xeon).", "r²SCAN single point (28 atoms, 162 k-points): 66 s on 16 vCPUs (AMD EPYC).", "Together these used 78 vCPU-minutes."]}}